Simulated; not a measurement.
{"material": "amorphous SiO₂/largely crystalline HfO₂ with an oxide layer of 50% Hg and 50% La", "family": "dipole layers between amorphous silica and largely crystalline hafnia", "design": {"dopant": "La", "codopant": "Hg", "share": 50}, "added_cations_1e14_per_cm2": {"Hg": 3.63, "La": 3.63}, "method": "Learned potentials made this structure. NEP89 quenched the two films, and PET-MAD relaxed them, and then, with every mass set to 25 u, melted the middle of the stack at 5000 K, held it at 3200 K for 4.5 ps, cooled it to 1400 K in 9 ps and then to 100 K, and relaxed it. r²SCAN at 500 eV (PAW, Γ point, dipole correction) then relaxed it for up to 12 steps, towards 0.12 eV/Å. Atoms tagged 0 stayed where the potentials put them, and those tagged 2 moved as one body. The undoped stacks' and crystalline oxides' values were calculated beforehand in the DFT code, with the same PAW files. A threshold shift is the vacuum step of a blank, which is the same stack with a layer of HfO₂, less this stack's.", "check_against_measurements": "This method missed its check: for six elements, differences between mean shifts were 0.32 V off, where 0.25 was allowed and predicting no change gives 0.44. That supports a large change's direction, and not its size. The other quantities are unchecked. No measured shift was compared for Hg.", "limits": "There is no silicon channel, gate metal or fixed charge, and the layer was put at the interface by hand. The potentials have no explicit long-range electrostatics. PET-MAD's energies favour large dipoles more than r²SCAN's do, so it probably exaggerates differences between layers. The slab's free faces can set its gap. The melt's height is fixed by an assumed volume for each oxide, which the added thickness mostly repeats.", "note": "This is one small glass. Its step scatters from glass to glass by 0.6 to 1.2 V, depending on the layer, so only the mean of many is a prediction. A state's shares are as the DFT code divides it among the atoms, and another division would give other shares.", "zero_of_the_shifts": "The blank only adds HfO₂ to HfO₂, which should shift nothing, yet its vacuum step lies 0.26 ± 0.05 V from that of the stack with no layer, for an unknown cause. So the zero of these shifts is unsure by about that much, and those from the blank were mostly more negative than the measured ones.", "r2SCAN": {"vacuum_step_hafnia_less_silica_eV": -0.799, "slab_gap_eV": 2.444, "highest_filled_state_shares": {"O": 0.94, "Si": 0.0, "Hf": 0.04, "La": 0.01, "Hg": 0.01}, "lowest_empty_state_shares": {"O": 0.51, "Si": 0.05, "Hf": 0.01, "La": 0.01, "Hg": 0.42}, "threshold_shift_V": -0.167, "largest_force_left_eV_per_angstrom": 0.117, "dopants": {"Hg": {"effective_coordination_number": 2.95, "oxygen_bond_angstrom": 2.137, "share_of_its_oxygens_on_Si": 0.64, "share_of_its_oxygens_on_Hf": 0.36}, "La": {"effective_coordination_number": 5.72, "oxygen_bond_angstrom": 2.433, "share_of_its_oxygens_on_Si": 0.45, "share_of_its_oxygens_on_Hf": 0.64}}, "Si_O_Si_bridges": 42, "oxygens_on_one_Si": 12, "O_O_bonds": 0}, "HSE06_on_that_structure": {"vacuum_step_hafnia_less_silica_eV": -0.878, "slab_gap_eV": 3.566}, "structure_from_the_learned_potentials": {"cell_angstrom": [10.5, 10.5, 29.0], "elements": "O Si Si Si O O O Si O O O O O O O Si O O Si Si O O Si O O Si O O Si O Si O Si O Si O O O Si O O O O O Si Si O O O Si O O O O Si O O Si O O O O O Si O Si O Si Si Si O O O O Hf O O O Hf Hf O Hf O Hf Hf O O Hf O O O O Hf O O O O Hf Hf O O O Hf O O Hf O O O O Hf O Hf Hf O O Hf Hf Hf O O O O O O O O O Hf O O Hf Hf Hf Hf O O O O Hf O O O O La O O O Hg Hg Hg O La O La La O Hg O O O O", "tags": "000101011001010100111011011100010111100000010000100101010111101011000101121212111112222212121112122222221121222112121211212212111121221211222111111111111111111111", "positions_angstrom": [[7.743, 0.365, 5.439], [9.655, 6.299, 8.057], [7.18, 1.645, 6.314], [8.249, 6.737, 10.72], [1.966, 5.513, 5.641], [2.551, 4.243, 9.473], [10.245, 7.582, 7.272], [1.93, 8.675, 10.006], [0.484, 9.488, 10.217], [6.762, 8.245, 5.244], [7.498, 1.3, 7.892], [9.57, 1.21, 10.325], [8.402, 5.485, 7.407], [8.805, 5.109, 15.739], [0.429, 5.288, 7.979], [8.18, 0.715, 11.09], [3.124, 0.401, 6.665], [3.268, 7.054, 7.403], [2.674, 0.199, 11.973], [2.061, 5.389, 10.572], [7.061, 7.851, 10.506], [9.973, 4.476, 5.687], [5.913, 6.686, 10.75], [4.584, 7.045, 14.708], [5.882, 6.712, 7.232], [7.961, 8.59, 15.295], [6.935, 5.777, 13.923], [7.289, 1.841, 11.774], [1.796, 0.036, 7.535], [5.55, 1.588, 6.114], [4.544, 6.226, 7.99], [2.001, 10.252, 13.387], [3.195, 3.532, 8.082], [9.295, 6.736, 9.526], [10.234, 5.626, 12.516], [7.263, 3.324, 14.797], [0.591, 5.049, 11.242], [1.057, 1.199, 8.43], [6.973, 10.341, 8.441], [4.412, 6.795, 5.105], [4.245, 4.676, 7.607], [9.366, 8.758, 5.253], [4.045, 2.17, 8.19], [7.104, 5.522, 10.786], [7.913, 9.271, 5.833], [8.308, 4.665, 6.01], [7.144, 5.593, 5.206], [2.264, 9.379, 8.58], [3.773, 7.556, 20.032], [2.872, 6.86, 5.825], [5.365, 10.351, 8.083], [1.97, 7.018, 10.145], [7.734, 9.245, 7.482], [2.953, 9.31, 11.114], [6.051, 6.814, 5.62], [1.645, 1.135, 11.051], [7.751, 3.126, 5.984], [8.044, 4.664, 14.377], [3.986, 1.145, 12.19], [9.513, 1.236, 15.314], [8.552, 10.255, 12.39], [1.903, 3.441, 7.07], [9.201, 6.798, 12.023], [0.908, 4.65, 6.546], [9.458, 8.502, 14.722], [5.908, 7.004, 13.757], [0.64, 10.018, 6.564], [0.274, 8.526, 6.073], [4.538, 0.976, 7.232], [0.526, 0.66, 9.949], [1.712, 7.989, 5.435], [7.348, 10.339, 9.985], [0.83, 5.852, 18.182], [2.214, 5.846, 22.074], [10.145, 2.566, 19.689], [10.187, 2.35, 21.867], [5.395, 8.645, 17.931], [2.215, 9.346, 22.077], [4.982, 2.094, 19.714], [5.086, 5.928, 19.757], [0.216, 9.901, 17.882], [10.156, 5.778, 19.811], [8.938, 4.262, 19.455], [3.68, 9.345, 23.474], [6.345, 0.602, 22.372], [7.46, 2.353, 22.075], [4.932, 5.851, 21.89], [6.345, 7.6, 22.373], [5.874, 2.619, 17.85], [4.975, 0.599, 23.847], [3.574, 3.74, 16.213], [7.79, 4.102, 23.891], [10.012, 9.239, 19.683], [5.786, 4.039, 20.224], [0.894, 2.515, 18.132], [7.457, 9.351, 22.077], [0.902, 4.115, 20.27], [3.68, 2.344, 23.474], [8.937, 2.35, 23.455], [10.229, 7.6, 23.822], [7.789, 0.603, 23.89], [10.186, 5.849, 21.867], [3.679, 5.845, 23.472], [4.932, 9.35, 21.891], [0.902, 7.663, 20.136], [2.228, 0.805, 18.579], [2.532, 7.594, 23.891], [9.012, 7.366, 19.352], [2.532, 4.095, 23.89], [4.976, 7.596, 23.848], [1.1, 0.595, 22.355], [7.641, 10.06, 15.934], [2.347, 7.31, 18.623], [1.1, 4.095, 22.352], [0.543, 0.627, 20.125], [2.532, 0.594, 23.895], [7.185, 7.913, 18.406], [8.937, 5.849, 23.455], [2.245, 4.143, 17.619], [3.292, 2.689, 18.663], [10.23, 4.097, 23.823], [6.264, 7.664, 20.269], [10.228, 0.6, 23.823], [4.976, 4.098, 23.848], [1.121, 4.566, 15.904], [4.933, 2.352, 21.891], [3.408, 0.655, 20.294], [5.088, 0.841, 15.185], [4.585, 9.506, 19.731], [4.519, 0.523, 18.142], [2.215, 2.344, 22.076], [4.375, 1.979, 16.617], [1.1, 7.596, 22.352], [8.936, 9.349, 23.455], [9.112, 0.359, 17.124], [7.459, 5.85, 22.076], [6.477, 5.974, 18.299], [8.286, 9.706, 18.746], [7.79, 7.6, 23.889], [6.345, 4.101, 22.373], [10.185, 9.35, 21.867], [2.253, 7.572, 16.596], [8.786, 1.918, 18.264], [0.748, 6.279, 13.611], [3.901, 9.339, 16.197], [5.31, 6.984, 12.228], [2.602, 0.869, 16.571], [7.992, 7.572, 16.559], [2.811, 6.242, 14.02], [10.466, 10.007, 13.13], [3.602, 3.098, 11.965], [6.731, 8.352, 14.214], [7.074, 1.17, 13.97], [3.149, 5.086, 11.791], [0.045, 6.747, 15.96], [7.53, 4.032, 17.546], [9.243, 4.528, 13.227], [0.186, 2.853, 15.446], [3.45, 5.528, 18.562], [2.747, 9.302, 18.551], [4.792, 6.478, 9.595], [6.083, 0.5, 20.281]]}, "structure_after_r2SCAN": {"cell_angstrom": [10.5, 10.5, 29.0], "elements": "O Si Si Si O O O Si O O O O O O O Si O O Si Si O O Si O O Si O O Si O Si O Si O Si O O O Si O O O O O Si Si O O O Si O O O O Si O O Si O O O O O Si O Si O Si Si Si O O O O Hf O O O Hf Hf O Hf O Hf Hf O O Hf O O O O Hf O O O O Hf Hf O O O Hf O O Hf O O O O Hf O Hf Hf O O Hf Hf Hf O O O O O O O O O Hf O O Hf Hf Hf Hf O O O O Hf O O O O La O O O Hg Hg Hg O La O La La O Hg O O O O", "tags": "000101011001010100111011011100010111100000010000100101010111101011000101121212111112222212121112122222221121222112121211212212111121221211222111111111111111111111", "positions_angstrom": [[7.743, 0.365, 5.439], [9.655, 6.299, 8.057], [7.18, 1.645, 6.314], [8.162, 6.766, 10.673], [1.966, 5.513, 5.641], [2.546, 4.247, 9.47], [10.245, 7.582, 7.272], [1.891, 8.676, 10.005], [0.456, 9.515, 10.194], [6.762, 8.245, 5.244], [7.498, 1.3, 7.892], [9.575, 1.295, 10.25], [8.402, 5.485, 7.407], [8.598, 5.146, 15.584], [0.429, 5.288, 7.979], [8.175, 0.829, 10.985], [3.124, 0.401, 6.665], [3.268, 7.054, 7.403], [2.662, 0.204, 11.955], [2.0, 5.392, 10.568], [6.961, 7.874, 10.497], [9.973, 4.476, 5.687], [5.834, 6.689, 10.729], [4.428, 7.052, 14.656], [5.882, 6.712, 7.232], [7.738, 8.725, 14.998], [6.753, 5.781, 13.795], [7.164, 1.952, 11.483], [1.796, 0.036, 7.535], [5.55, 1.588, 6.114], [4.544, 6.226, 7.99], [2.015, 10.307, 13.392], [3.195, 3.532, 8.082], [9.221, 6.782, 9.485], [10.158, 5.664, 12.429], [7.13, 3.307, 14.565], [0.496, 5.056, 11.147], [1.057, 1.199, 8.43], [6.973, 10.341, 8.441], [4.412, 6.795, 5.105], [4.245, 4.676, 7.607], [9.366, 8.758, 5.253], [4.045, 2.17, 8.19], [7.033, 5.539, 10.73], [7.913, 9.271, 5.833], [8.308, 4.665, 6.01], [7.144, 5.593, 5.206], [2.264, 9.379, 8.58], [3.478, 7.716, 19.736], [2.872, 6.86, 5.825], [5.365, 10.351, 8.083], [1.924, 7.024, 10.128], [7.734, 9.245, 7.482], [2.912, 9.309, 11.116], [6.051, 6.814, 5.62], [1.623, 1.148, 11.054], [7.751, 3.126, 5.984], [7.893, 4.68, 14.198], [4.004, 1.141, 12.081], [9.52, 1.209, 15.074], [8.521, 10.502, 12.362], [1.903, 3.441, 7.07], [9.116, 6.84, 11.961], [0.908, 4.65, 6.546], [9.25, 8.631, 14.463], [5.698, 7.004, 13.667], [0.64, 10.018, 6.564], [0.274, 8.526, 6.073], [4.538, 0.976, 7.232], [0.516, 0.678, 9.936], [1.712, 7.989, 5.435], [7.415, 10.304, 9.957], [0.538, 5.973, 17.898], [1.905, 5.999, 21.773], [9.84, 2.704, 19.398], [9.878, 2.504, 21.566], [5.12, 8.823, 17.621], [1.906, 9.5, 21.776], [4.683, 2.24, 19.427], [4.793, 6.085, 19.467], [-0.084, 10.008, 17.606], [9.842, 5.921, 19.522], [8.634, 4.399, 19.198], [3.372, 9.498, 23.173], [6.036, 0.756, 22.071], [7.151, 2.507, 21.774], [4.623, 6.005, 21.589], [6.036, 7.753, 22.072], [5.572, 2.723, 17.562], [4.666, 0.752, 23.546], [3.327, 3.937, 15.955], [7.482, 4.256, 23.59], [9.694, 9.374, 19.403], [5.496, 4.191, 19.916], [0.6, 2.659, 17.857], [7.148, 9.505, 21.776], [0.614, 4.262, 19.956], [3.371, 2.498, 23.173], [8.628, 2.504, 23.154], [9.921, 7.754, 23.521], [7.48, 0.756, 23.589], [9.877, 6.003, 21.566], [3.37, 5.999, 23.171], [4.623, 9.504, 21.59], [0.597, 7.806, 19.843], [1.928, 0.924, 18.289], [2.223, 7.748, 23.589], [8.704, 7.503, 19.06], [2.224, 4.249, 23.589], [4.667, 7.75, 23.546], [0.792, 0.749, 22.054], [7.4, 10.216, 15.574], [2.05, 7.453, 18.354], [0.792, 4.249, 22.051], [0.239, 0.771, 19.832], [2.223, 0.748, 23.594], [6.885, 8.054, 18.096], [8.628, 6.003, 23.154], [1.934, 4.282, 17.438], [3.004, 2.835, 18.372], [9.922, 4.25, 23.522], [5.967, 7.828, 19.962], [9.919, 0.753, 23.522], [4.667, 4.252, 23.547], [0.924, 4.644, 15.641], [4.624, 2.506, 21.59], [3.104, 0.789, 19.997], [4.78, 0.943, 14.931], [4.301, 9.653, 19.423], [4.177, 0.672, 17.843], [1.906, 2.497, 21.775], [4.072, 2.101, 16.334], [0.791, 7.75, 22.051], [8.627, 9.503, 23.154], [8.826, 0.479, 16.842], [7.15, 6.004, 21.774], [6.157, 6.134, 17.996], [7.987, 9.848, 18.457], [7.482, 7.753, 23.588], [6.036, 4.254, 22.072], [9.877, 9.503, 21.566], [1.993, 7.629, 16.317], [8.518, 2.064, 17.944], [0.668, 6.308, 13.495], [3.557, 9.43, 15.852], [5.122, 6.949, 12.141], [2.284, 1.05, 16.277], [7.754, 7.722, 16.274], [2.745, 5.671, 14.423], [10.423, 10.207, 13.194], [3.529, 3.096, 11.894], [6.53, 8.401, 13.938], [6.69, 1.246, 13.611], [3.032, 5.059, 11.825], [-0.214, 6.872, 15.658], [7.21, 4.161, 17.316], [9.119, 4.558, 13.085], [0.042, 2.9, 15.193], [3.151, 5.666, 18.315], [2.454, 9.43, 18.215], [4.725, 6.482, 9.575], [5.788, 0.652, 19.971]]}, "run_times": ["melt and quench of 2 cells with the learned potential PET-MAD, 64 runs (162 atoms): 2,483 to 5,645 s each on 4 vCPUs (AMD EPYC, Intel Xeon).", "r²SCAN relaxation, 117 runs (162 atoms): 129 to 1,489 s each on 16 vCPUs (AMD EPYC, Intel Xeon).", "HSE06 single point, 3 runs (162 atoms): 426 to 849 s each on 16 vCPUs (AMD EPYC, Intel Xeon)."]}